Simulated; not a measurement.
{"material": "amorphous Ti₃₅Te₆₅ oxide", "family": "optical oxide films and glasses", "design": {"base": "Te", "second": "Ti", "second_percent": 35, "third": null, "third_percent": 0, "fourth": null, "fourth_percent": 0}, "nominal_atomic_percent": {"O": 66.67, "Te": 21.67, "Ti": 11.67}, "method": "One cell of this glass, which learned potentials quenched from the melt and DFT then relaxed. One cell's values scatter about the glass's. Springs kept the hot anions from pairing. So fast a quench leaves more disorder than a real glass has, and the composition may really crystallise or unmix. VASP then calculated the cells in r²SCAN+rVV10 at one k-point, without spin. A cell counts as relaxed if no force is over 0.15 eV/Å. A learned potential proposes how the ions follow a strain or a field, and directions in which it slides are pinned. That can leave one cell's modulus a fifth too high. The moduli are Voigt's averages, an upper bound. Neighbours are counted within 1.32 times the cation's usual distance to its three nearest anions, and their means are over the cations. The mean bond length averages each kind of bond's median. The formation energy is from the elements' crystals and molecules, whose runs had their own cutoff and k-meshes, with no correction. The electrons' responses are plain r²SCAN's. The spectrum is of independent electrons on a finer mesh, with the empty bands raised by HSE06's shift. Tauc's line is fitted where α is 30,000 to 200,000 per cm, and no gap is given where it ends well below the cells' lowest transitions. The index is at 633 nm, from ε∞ in a finite field, with that spectrum's dispersion.", "check_against_measurements": {"summary": "Against measurements on dense films and bulk glasses of oxides and oxynitrides, this method's mean error, and its root-mean-square error in a change, were: density 1% low and 5% (45 cases); Young's modulus 18% low and 21% (29 cases); index 1% high and 3% (34 cases); dielectric constant κ 3% low and 37% (76 cases); Tauc gap 13% low and 23% (31 cases, and 1 with no value). Over amorphous materials of all sorts, they were 1% high and 2% for 50 bond lengths, and 1% high and 13% for 53 coordination numbers. No formation energy or thermal conductivity was compared.", "properties": {"density": {"bar": "met", "least_change_taken_as_resolved": "12%"}, "Young's modulus": {"bar": "missed, with an error in a change of 21% (23% among films), against a bar of 11% and 64% for predicting no change", "least_change_taken_as_resolved": "26%"}, "refractive index": {"bar": "missed, with an error in a change of 4.1% among films, against a bar of 3.5% and 19% for predicting no change", "least_change_taken_as_resolved": "7%"}, "dielectric constant κ": {"bar": "missed, with an error in a change of 37% (45% among films), against a bar of 15% and 90% for predicting no change", "least_change_taken_as_resolved": "57%"}, "Tauc gap": {"bar": "missed, with an error in a change of 23%, against a bar of 9% and 39% for predicting no change", "least_change_taken_as_resolved": "26%"}, "mean bond length": {"bar": "missed, with an error in a change of 2.7% among films, against a bar of 2% and 22% for predicting no change", "least_change_taken_as_resolved": "4%"}, "mean coordination number": {"bar": "missed, with an error in a change of 13% (15% among films), against a bar of 10% and 69% for predicting no change", "least_change_taken_as_resolved": "17%"}}}, "atoms_in_the_cell": {"O": 68, "Te": 22, "Ti": 12}, "density_g_per_cm3": 4.893, "youngs_modulus_gpa": 53.038, "mean_coordination": 4.588, "mean_bond_length_angstrom": 1.937, "formation_energy_ev_per_atom": -1.87, "bulk_modulus_gpa": 34.423, "shear_modulus_gpa": 21.331, "failures": [], "structure_from_the_learned_potential": {"cubic_cell_side_angstrom": 11.284, "positions_angstrom": {"O": [[7.313, 8.245, 5.017], [8.207, 1.435, 6.337], [5.393, 1.56, 1.895], [3.904, 9.618, 5.212], [2.202, 7.157, 8.438], [1.607, 9.278, 6.304], [6.513, 9.13, 2.781], [7.991, 3.315, 9.284], [9.827, 1.07, 3.717], [3.54, 1.088, 9.943], [10.962, 2.418, 1.757], [6.993, 6.04, 6.978], [10.829, 4.088, 8.61], [6.229, 5.721, 9.857], [4.504, 5.428, 7.833], [8.452, 6.147, 0.091], [10.074, 11.234, 1.166], [10.184, 5.408, 2.005], [2.138, 4.241, 8.182], [7.96, 6.866, 2.739], [2.786, 9.683, 9.866], [9.212, 3.849, 6.372], [6.564, 3.478, 6.658], [5.5, 10.182, 9.73], [0.993, 0.297, 10.335], [0.696, 2.917, 4.185], [10.49, 9.503, 6.05], [11.233, 6.964, 9.403], [3.843, 3.479, 2.698], [1.376, 3.676, 10.756], [3.066, 6.398, 2.761], [0.441, 0.66, 5.587], [4.743, 1.813, 7.63], [8.99, 5.986, 8.502], [0.016, 5.399, 4.289], [7.181, 8.269, 8.612], [2.143, 0.377, 7.574], [4.057, 10.319, 0.708], [10.421, 2.082, 10.163], [2.629, 1.705, 1.114], [9.247, 8.308, 10.134], [7.795, 10.915, 8.403], [0.976, 8.022, 2.28], [9.398, 3.754, 3.65], [6.333, 10.585, 5.832], [11.135, 6.864, 6.714], [7.718, 0.249, 2.732], [7.665, 5.199, 4.632], [2.798, 7.141, 5.688], [3.205, 7.675, 0.383], [0.271, 9.446, 8.55], [5.062, 10.883, 3.382], [10.643, 0.494, 8.019], [1.549, 4.418, 1.864], [6.856, 4.012, 0.58], [6.262, 8.229, 11.244], [4.532, 7.631, 9.285], [5.102, 5.071, 5.092], [5.172, 2.239, 4.755], [7.533, 1.276, 11.189], [1.592, 10.545, 1.438], [0.361, 8.777, 11.19], [2.536, 4.613, 5.111], [9.722, 7.383, 4.413], [5.047, 7.399, 4.201], [11.214, 10.123, 3.486], [5.3, 7.778, 6.65], [9.661, 8.511, 1.513]], "Te": [[9.128, 1.461, 1.901], [2.916, 3.585, 0.91], [4.714, 3.408, 6.338], [0.766, 4.249, 5.587], [0.203, 8.088, 5.255], [8.098, 10.876, 6.506], [7.317, 9.601, 9.958], [2.835, 8.201, 2.167], [3.114, 5.621, 9.092], [10.437, 0.208, 9.922], [9.904, 7.641, 8.193], [3.908, 0.246, 8.298], [6.61, 6.118, 0.378], [0.848, 2.823, 9.184], [10.163, 7.177, 0.156], [6.627, 2.736, 10.475], [4.077, 1.644, 3.287], [7.92, 3.184, 5.137], [8.413, 8.603, 3.367], [3.46, 8.588, 6.773], [6.145, 10.945, 1.769], [0.428, 0.75, 3.734]], "Ti": [[9.085, 4.24, 8.188], [0.566, 10.749, 6.995], [3.668, 6.087, 4.464], [6.448, 6.514, 5.333], [0.022, 9.681, 1.678], [6.004, 6.842, 8.282], [2.619, 0.035, 0.066], [5.616, 9.33, 4.583], [4.402, 8.862, 10.613], [9.275, 5.669, 3.568], [1.295, 8.507, 9.628], [11.214, 3.963, 2.606]]}}, "structure_relaxed_by_dft": {"cubic_cell_side_angstrom": 11.49, "positions_angstrom": {"O": [[7.45, 8.31, 5.129], [8.222, 1.389, 6.376], [5.585, 1.495, 2.097], [3.981, 9.7, 5.333], [2.244, 7.334, 8.681], [1.646, 9.352, 6.41], [6.67, 9.22, 2.929], [8.226, 3.529, 9.511], [10.064, 1.053, 3.799], [3.551, 1.043, 10.029], [10.964, 2.538, 1.731], [7.012, 6.12, 7.181], [11.131, 4.255, 8.748], [6.384, 5.939, 10.028], [4.529, 5.665, 8.039], [8.556, 6.37, 0.169], [10.24, 11.465, 1.226], [10.401, 5.528, 2.144], [2.212, 4.408, 8.365], [8.182, 6.947, 2.878], [2.767, 9.787, 10.145], [9.351, 3.821, 6.616], [6.644, 3.491, 6.753], [5.559, 10.352, 9.983], [1.015, 0.358, 10.399], [0.753, 2.981, 4.174], [10.758, 9.682, 6.093], [11.406, 7.154, 9.539], [3.903, 3.486, 2.642], [1.418, 3.636, 10.891], [3.027, 6.58, 2.925], [0.595, 0.593, 5.603], [4.548, 1.891, 7.638], [9.191, 6.127, 8.543], [0.099, 5.525, 4.433], [7.237, 8.456, 8.766], [2.202, 0.201, 7.678], [4.056, 10.56, 0.694], [10.671, 2.164, 10.086], [2.718, 1.708, 1.067], [9.365, 8.444, 10.27], [7.795, 11.129, 8.535], [1.005, 8.209, 2.185], [9.659, 3.892, 3.863], [6.47, 10.669, 5.949], [11.342, 7.065, 6.864], [7.889, 0.072, 2.819], [7.886, 5.318, 4.872], [2.902, 7.201, 5.87], [3.41, 7.829, 0.533], [0.292, 9.636, 8.658], [5.15, 10.947, 3.522], [10.861, 0.424, 8.052], [1.527, 4.376, 1.855], [6.988, 4.177, 0.535], [6.391, 8.396, 11.449], [4.601, 7.827, 9.51], [5.223, 5.179, 5.195], [5.156, 2.369, 4.816], [7.861, 1.455, 11.436], [1.509, 10.789, 1.313], [0.273, 8.971, 11.333], [2.65, 4.658, 5.134], [9.936, 7.514, 4.567], [5.142, 7.493, 4.342], [0.003, 10.29, 3.484], [5.397, 7.944, 6.782], [9.824, 8.702, 1.512]], "Te": [[9.258, 1.399, 2.008], [2.897, 3.593, 0.879], [4.803, 3.514, 6.4], [0.879, 4.264, 5.575], [0.215, 8.199, 5.363], [8.198, 11.065, 6.672], [7.37, 9.77, 10.112], [2.859, 8.351, 2.259], [3.147, 5.782, 9.29], [10.695, 0.284, 9.968], [10.095, 7.787, 8.33], [3.962, 0.266, 8.377], [6.706, 6.337, 0.342], [0.923, 2.941, 9.24], [10.26, 7.408, 0.138], [6.896, 2.853, 10.697], [4.146, 1.718, 3.306], [8.089, 3.316, 5.308], [8.558, 8.679, 3.52], [3.51, 8.707, 6.884], [6.264, 11.039, 1.971], [0.438, 0.672, 3.761]], "Ti": [[9.364, 4.356, 8.394], [0.592, 10.872, 7.042], [3.759, 6.222, 4.578], [6.562, 6.593, 5.523], [0.002, 9.874, 1.631], [6.044, 7.024, 8.457], [2.659, 0.019, 0.006], [5.722, 9.434, 4.734], [4.415, 9.05, 10.83], [9.525, 5.779, 3.716], [1.244, 8.674, 9.767], [11.358, 3.999, 2.634]]}}, "run_times": ["melt and quench on the learned potential PET-MAD-S 1.6 (with VASP's single points, to correct its pressure), 6 runs (99 to 102 atoms): 7,966 to 10,055 s each on 4 vCPUs (AMD EPYC).", "r²SCAN+rVV10 relaxation in VASP, 6 runs (99 to 102 atoms): 370 to 1,433 s each on 16 vCPUs (AMD EPYC, Intel Xeon).", "r²SCAN response to a field in VASP, 4 runs (99 to 102 atoms): 951 to 2,099 s each on 16 vCPUs (AMD EPYC, Intel Xeon).", "r²SCAN+rVV10 force constants in VASP, 4 runs (99 to 102 atoms): 541 to 731 s each on 16 vCPUs (AMD EPYC, Intel Xeon).", "r²SCAN+rVV10 elastic constants in VASP, 5 runs (99 to 102 atoms): 797 to 1,343 s each on 16 vCPUs (AMD EPYC, Intel Xeon).", "HSE06 levels in VASP, 4 runs (99 to 102 atoms): 239 to 387 s each on 16 vCPUs (AMD EPYC, Intel Xeon).", "r²SCAN optical spectrum in VASP, 4 runs (99 to 102 atoms): 580 to 904 s each on 16 vCPUs (AMD EPYC, Intel Xeon).", "r²SCAN+rVV10 elastic constants in VASP, with no result: 877 s on 16 vCPUs (AMD EPYC)."]}